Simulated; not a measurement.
{"formula": "BaSr3F8", "space_group": "Pm-3m", "property": "infrared spectrum", "method": {"name": "r²SCAN, from the harmonic vibrations at Γ and the Born charges", "program": "dft", "known_error": "In our tests of r²SCAN on 200 measured infrared and Raman lines of 41 crystals, half of the frequencies were within 1.6% and nine in ten within 7%, soft ones worst, but no intensity was compared with a measurement."}, "notes": ["By symmetry, the optical modes are A1g + Eg + 2T2g, seen in Raman spectra alone; 4T1u, seen in infrared spectra alone; and A2u + Eu + T1g + 2T2u, seen in neither.", "Only a few kinds of bond are examined in naming a mode's motion, so it may also stretch others.", "The lines are at their harmonic, transverse frequencies. Stability away from Γ wasn't calculated. Intensities are areas, averaged over directions and for a mole of the formula as it's written. A relative one has the largest as 100, and is null where symmetry forbids the line. Only the main shares of the kinetic energy are given.", "The remaining notes are on the crystal's structure and ground state.", "The gap of a halide in r²SCAN is typically 25 to 35% too narrow, by our tests."], "structure": {"cell": {"a": 5.894}, "sites": [["Ba", "1a", 0, 0, 0], ["Sr", "3c", 0, 0.5, 0.5], ["F", "8g", 0.2574, 0.2574, 0.2574]], "relaxed_in": "r²SCAN", "starting_structure": "a calculated one from the Alexandria database"}, "values": {"infrared_active_lines": 4, "strongest_line_cm-1": 208, "its_intensity_km_per_mol": 2438, "total_intensity_km_per_mol": 2561, "highest_polar_longitudinal_frequency_cm-1": 375, "lines": [{"frequency_cm-1": 109, "symmetry": "T1u", "relative_intensity": 0, "raman_active": false, "kinetic_energy": "Ba 53%, Sr 42%"}, {"frequency_cm-1": 126, "symmetry": "T2u", "relative_intensity": null, "raman_active": false, "kinetic_energy": "Sr 97%"}, {"frequency_cm-1": 143, "symmetry": "Eu", "relative_intensity": null, "raman_active": false, "kinetic_energy": "F 100%", "motion": "stretches Sr–F"}, {"frequency_cm-1": 175, "symmetry": "T1g", "relative_intensity": null, "raman_active": false, "kinetic_energy": "F 100%", "motion": "stretches Sr–F"}, {"frequency_cm-1": 177, "symmetry": "A2u", "relative_intensity": null, "raman_active": false, "kinetic_energy": "F 100%", "motion": "stretches Ba–F"}, {"frequency_cm-1": 194, "symmetry": "T1u", "relative_intensity": 3, "raman_active": false, "kinetic_energy": "Sr 80%, Ba 16%"}, {"frequency_cm-1": 197, "symmetry": "T2g", "relative_intensity": null, "raman_active": true, "kinetic_energy": "F 100%"}, {"frequency_cm-1": 208, "symmetry": "T1u", "relative_intensity": 100, "raman_active": false, "kinetic_energy": "F 68%, Sr 30%", "motion": "stretches Sr–F"}, {"frequency_cm-1": 268, "symmetry": "T2u", "relative_intensity": null, "raman_active": false, "kinetic_energy": "F 97%", "motion": "stretches Sr–F"}, {"frequency_cm-1": 277, "symmetry": "T2g", "relative_intensity": null, "raman_active": true, "kinetic_energy": "F 100%"}, {"frequency_cm-1": 279, "symmetry": "T1u", "relative_intensity": 2, "raman_active": false, "kinetic_energy": "F 96%", "motion": "stretches Ba–F"}, {"frequency_cm-1": 339, "symmetry": "Eg", "relative_intensity": null, "raman_active": true, "kinetic_energy": "F 100%", "motion": "stretches Sr–F"}, {"frequency_cm-1": 357, "symmetry": "A1g", "relative_intensity": null, "raman_active": true, "kinetic_energy": "F 100%", "motion": "stretches Ba–F"}]}, "ground_state": {"method": "r²SCAN", "program": "dft", "energy_above_hull_meV_per_atom": 14, "magnetic_order": "none"}, "notes_on_the_results": {"notes": ["The Born charges, as means over directions and each element's atoms, are 2.55 for Ba, 2.41 for Sr and −1.22 for F. A flat surface's strongest phonon polariton, at which the permittivity is −1, lies at 333 cm⁻¹."]}, "run_times": {"this_property": ["r²SCAN DFPT Γ-point phonons, permittivity and Born charges with their ground state (12 atoms, 54 k-points, further k-points of its own for the field's response): 15 s on 16 vCPUs (AMD EPYC)."]}}